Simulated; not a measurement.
{"formula": "Ni2CoS3", "space_group": "P3m1", "property": "band gap", "method": {"name": "HSE06, without phonons or spin–orbit coupling", "program": "dft", "known_error": "In our tests HSE06 left no gap in two magnets that are measured to have one of about 1 eV or more."}, "notes": ["The calculation keeps the crystal's symmetry, so it could miss a gap that needs orbitals or charges to order, or atoms to pair.", "The remaining notes are on the crystal's structure and ground state.", "Without a U, r²SCAN can turn an insulating sulfide or selenide with moments into a metal, as r²SCAN did GaV₄S₈ in our tests, though most such metals had no gap in HSE06 either.", "r²SCAN can give a metal moments that are too large, or that the real one lacks, and can choose the wrong order."], "caution": "Some of these results are doubtful; see the notes after them.", "structure": {"cell": {"a": 3.66, "c": 8.49}, "sites": [["Ni", "1a", 0, 0, 0], ["Ni", "1b", "1/3", "2/3", 0.3279], ["Co", "1c", "2/3", "1/3", 0.682], ["S", "1a", 0, 0, 0.2578], ["S", "1b", "1/3", "2/3", 0.5869], ["S", "1c", "2/3", "1/3", 0.9395]], "relaxed_in": "r²SCAN", "starting_structure": "a calculated one from the Alexandria database"}, "values": {"band_gap_eV": 0.0}, "ground_state": {"method": "r²SCAN", "program": "dft", "energy_above_hull_meV_per_atom": 61, "band_gap_eV": 0.0, "magnetic_order": "antiferromagnetic"}, "notes_on_the_results": {"notes": ["HSE06's state is the lower of two that were found with the d or f orbitals filled differently, by 23 meV per atom.", "The remaining notes are on the crystal's structure and ground state.", "Against the structure on which the magnetic orders were first compared, the lowest one's relaxation strains the crystal by up to 3.0% and shifts atoms by up to 0.07 Å."]}, "run_times": {"this_property": ["HSE06 single point with band energies (12 atoms, 144 k-points, bands at 7 k-points, spin-polarised): 4.4 min on 16 vCPUs (Intel Xeon).", "HSE06 single point with band energies (12 atoms, 144 k-points, bands at 7 k-points, spin-polarised): 3.9 min on 32 vCPUs (Intel Xeon).", "PBEsol+U single point, 4 runs (12 atoms, 16 k-points, spin-polarised): 12 to 27 s each on 4 vCPUs (AMD EPYC), summing to 92 s.", "PBEsol+U search for the lowest filling of the orbitals (12 atoms, 16 k-points, spin-polarised, light settings): 65 s on 4 vCPUs (AMD EPYC).", "PBEsol+U single point, 2 runs (12 atoms, 16 k-points, spin-polarised): 6 to 28 s each on 4 vCPUs (AMD EPYC).", "Together these used 3.5 vCPU-hours."]}}